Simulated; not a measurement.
{"formula": "MnMoO4", "space_group": "P2/c", "property": "permittivity and refractive index", "units": {}, "notes": ["The starting structure is a calculated one from the Materials Project, with 12 atoms in the primitive cell.", "This is the dense wolframite form. The usual form is in C2/m, and is calculated apart.", "The ground states with a U are in r²SCAN+U (U = 1.7 eV on Mn and 2.7 eV on Mo) and PBE+U (U = 3.9 eV on Mn and 4.38 eV on Mo).", "Each ground state has the lowest of a few collinear magnetic orders, which needn't be the real crystal's.", "A method without structure_from relaxed the crystal itself. Its time sums all of its runs on this crystal, with any search of magnetic orders. A method with structure_from starts from that ground state, whose runs its time leaves out, and so does one with relaxed_again_from, which then relaxes the crystal by its own method. Runs on elements and free atoms, which many crystals share, are mostly left out too. Machines differ, so like runs' times can differ severalfold. K-points are counted before symmetry."], "caution": "Some of these results are doubtful; see the notes after them.", "calculated": {"GGAs": [{"method": "BLYP", "program": "dft", "structure_from": "BLYP", "calculation": "the dielectric response", "magnetic_order_of_its_ground_state": "antiferromagnetic", "qualified_as": {"refractive index": "of the electrons alone, at long wavelengths", "birefringence": "of the electrons alone, at long wavelengths; in size"}, "caution": "Some of these results are doubtful; see the notes after them.", "values": {"static permittivity": 26.3, "electronic permittivity": 11.8, "refractive index": 3.44, "birefringence": 0.821}, "details": {"static permittivity": "a mean over directions, with 27.2 along a, 18.4 across it in the plane of a and b, and 33.4 normal to that of the calculated P2/c cell", "electronic permittivity": "a mean over directions, with 14.1 along a, 8.87 across it in the plane of a and b, and 12.5 normal to that of the calculated P2/c cell", "refractive index": "a mean over directions, with 3.75 along a, 2.98 across it in the plane of a and b, and 3.54 normal to that of the calculated P2/c cell"}, "vCPU_hours": 5.6, "longest_run": "BLYP DFPT Γ-point phonons, permittivity and Born charges with their ground state (24 atoms, 80 k-points, 320-point k-mesh for the field's response in a reduced basis, spin-polarised): 21 min on 16 vCPUs (AMD EPYC)", "notes_on_the_results": {"notes": ["In BLYP, whose gaps are usually too narrow, the least direct gap is only 0.88 eV, so the index and the figures that follow from it may be too large."]}}, {"method": "PBE", "program": "dft", "structure_from": "PBE", "calculation": "the dielectric response", "magnetic_order_of_its_ground_state": "antiferromagnetic", "qualified_as": {"refractive index": "of the electrons alone, at long wavelengths", "birefringence": "of the electrons alone, at long wavelengths; in size"}, "caution": "Some of these results are doubtful; see the notes after them.", "values": {"static permittivity": 26.6, "electronic permittivity": 12.7, "refractive index": 3.56, "birefringence": 0.845}, "details": {"static permittivity": "a mean over directions, with 27.9 along a, 18.6 across it in the plane of a and b, and 33.4 normal to that of the calculated P2/c cell", "electronic permittivity": "a mean over directions, with 15.2 along a, 9.63 across it in the plane of a and b, and 13.2 normal to that of the calculated P2/c cell", "refractive index": "a mean over directions, with 3.9 along a, 3.1 across it in the plane of a and b, and 3.63 normal to that of the calculated P2/c cell"}, "vCPU_hours": 6.8, "longest_run": "PBE DFPT Γ-point phonons, permittivity and Born charges with their ground state (24 atoms, 90 k-points, 480-point k-mesh for the field's response in a reduced basis, spin-polarised): 26 min on 16 vCPUs (Intel Xeon)", "notes_on_the_results": {"notes": ["In PBE, whose gaps are usually too narrow, the least direct gap is only 0.87 eV, so the index and the figures that follow from it may be too large."]}}, {"method": "PBEsol", "program": "dft", "structure_from": "PBEsol", "calculation": "the dielectric response", "magnetic_order_of_its_ground_state": "antiferromagnetic", "qualified_as": {"refractive index": "of the electrons alone, at long wavelengths", "birefringence": "of the electrons alone, at long wavelengths; in size"}, "caution": "Some of these results are doubtful; see the notes after them.", "values": {"static permittivity": 35.0, "electronic permittivity": 20.2, "refractive index": 4.5, "birefringence": 1.19}, "details": {"static permittivity": "a mean over directions, with 38.2 along a, 23.3 across it in the plane of a and b, and 43.3 normal to that of the calculated P2/c cell", "electronic permittivity": "a mean over directions, with 25.4 along a, 15 across it in the plane of a and b, and 20.2 normal to that of the calculated P2/c cell", "refractive index": "a mean over directions, with 5.04 along a, 3.87 across it in the plane of a and b, and 4.5 normal to that of the calculated P2/c cell"}, "vCPU_hours": 22, "longest_run": "PBEsol DFPT Γ-point phonons, permittivity and Born charges with their ground state (24 atoms, 150 k-points, 720-point k-mesh for the field's response in a reduced basis, spin-polarised): 81 min on 16 vCPUs (AMD EPYC)", "notes_on_the_results": {"notes": ["In PBEsol, whose gaps are usually too narrow, the least direct gap is only 0.65 eV, so the index and the figures that follow from it may be too large."]}}, {"method": "revPBE", "program": "dft", "structure_from": "revPBE", "calculation": "the dielectric response", "magnetic_order_of_its_ground_state": "antiferromagnetic", "qualified_as": {"refractive index": "of the electrons alone, at long wavelengths", "birefringence": "of the electrons alone, at long wavelengths; in size"}, "caution": "Some of these results are doubtful; see the notes after them.", "values": {"static permittivity": 24.3, "electronic permittivity": 9.67, "refractive index": 3.11, "birefringence": 0.666}, "details": {"static permittivity": "a mean over directions, with 25.3 along a, 17.4 across it in the plane of a and b, and 30.3 normal to that of the calculated P2/c cell", "electronic permittivity": "a mean over directions, with 11.1 along a, 7.47 across it in the plane of a and b, and 10.4 normal to that of the calculated P2/c cell", "refractive index": "a mean over directions, with 3.34 along a, 2.73 across it in the plane of a and b, and 3.23 normal to that of the calculated P2/c cell"}, "vCPU_hours": 4.5, "longest_run": "revPBE DFPT Γ-point phonons, permittivity and Born charges with their ground state (24 atoms, 80 k-points, 320-point k-mesh for the field's response in a reduced basis, spin-polarised): 17 min on 16 vCPUs (AMD EPYC)", "notes_on_the_results": {"notes": ["In revPBE, whose gaps are usually too narrow, the least direct gap is only 1.07 eV, so the index and the figures that follow from it may be too large."]}}, {"method": "RPBE", "program": "dft", "structure_from": "RPBE", "calculation": "the dielectric response", "magnetic_order_of_its_ground_state": "antiferromagnetic", "qualified_as": {"refractive index": "of the electrons alone, at long wavelengths", "birefringence": "of the electrons alone, at long wavelengths; in size"}, "caution": "Some of these results are doubtful; see the notes after them.", "values": {"static permittivity": 24.0, "electronic permittivity": 8.93, "refractive index": 2.99, "birefringence": 0.631}, "details": {"static permittivity": "a mean over directions, with 25 along a, 17.3 across it in the plane of a and b, and 29.8 normal to that of the calculated P2/c cell", "electronic permittivity": "a mean over directions, with 10.2 along a, 6.9 across it in the plane of a and b, and 9.74 normal to that of the calculated P2/c cell", "refractive index": "a mean over directions, with 3.19 along a, 2.63 across it in the plane of a and b, and 3.12 normal to that of the calculated P2/c cell"}, "vCPU_hours": 5.0, "longest_run": "RPBE DFPT Γ-point phonons, permittivity and Born charges with their ground state (24 atoms, 80 k-points, 320-point k-mesh for the field's response in a reduced basis, spin-polarised): 19 min on 16 vCPUs (AMD EPYC)", "notes_on_the_results": {"notes": ["In RPBE, whose gaps are usually too narrow, the least direct gap is only 1.14 eV, so the index and the figures that follow from it may be too large."]}}], "GGAs with dispersion forces": [{"method": "PBE+D3", "program": "dft", "structure_from": "PBE+D3", "calculation": "the dielectric response", "magnetic_order_of_its_ground_state": "antiferromagnetic", "qualified_as": {"refractive index": "of the electrons alone, at long wavelengths", "birefringence": "of the electrons alone, at long wavelengths; in size"}, "caution": "Some of these results are doubtful; see the notes after them.", "values": {"static permittivity": 27.4, "electronic permittivity": 14.0, "refractive index": 3.74, "birefringence": 0.943}, "details": {"static permittivity": "a mean over directions, with 29.3 along a, 18.8 across it in the plane of a and b, and 34.2 normal to that of the calculated P2/c cell", "electronic permittivity": "a mean over directions, with 17.1 along a, 10.5 across it in the plane of a and b, and 14.4 normal to that of the calculated P2/c cell", "refractive index": "a mean over directions, with 4.13 along a, 3.23 across it in the plane of a and b, and 3.8 normal to that of the calculated P2/c cell"}, "vCPU_hours": 5.0, "longest_run": "PBE+D3 DFPT Γ-point phonons, permittivity and Born charges with their ground state (24 atoms, 90 k-points, 480-point k-mesh for the field's response in a reduced basis, spin-polarised): 19 min on 16 vCPUs (AMD EPYC)", "notes_on_the_results": {"notes": ["In PBE+D3, whose gaps are usually too narrow, the least direct gap is only 0.81 eV, so the index and the figures that follow from it may be too large."]}}, {"method": "revPBE+D3", "program": "dft", "structure_from": "revPBE+D3", "calculation": "the dielectric response", "magnetic_order_of_its_ground_state": "antiferromagnetic", "qualified_as": {"refractive index": "of the electrons alone, at long wavelengths", "birefringence": "of the electrons alone, at long wavelengths; in size"}, "caution": "Some of these results are doubtful; see the notes after them.", "values": {"static permittivity": 26.3, "electronic permittivity": 13.2, "refractive index": 3.63, "birefringence": 0.886}, "details": {"static permittivity": "a mean over directions, with 27.9 along a, 18.1 across it in the plane of a and b, and 32.9 normal to that of the calculated P2/c cell", "electronic permittivity": "a mean over directions, with 16 along a, 9.96 across it in the plane of a and b, and 13.6 normal to that of the calculated P2/c cell", "refractive index": "a mean over directions, with 4 along a, 3.16 across it in the plane of a and b, and 3.69 normal to that of the calculated P2/c cell"}, "vCPU_hours": 8.3, "longest_run": "revPBE+D3 DFPT Γ-point phonons, permittivity and Born charges with their ground state (24 atoms, 90 k-points, 480-point k-mesh for the field's response in a reduced basis, spin-polarised): 31 min on 16 vCPUs (Intel Xeon)", "notes_on_the_results": {"notes": ["In revPBE+D3, whose gaps are usually too narrow, the least direct gap is only 0.85 eV, so the index and the figures that follow from it may be too large."]}}], "meta-GGAs": [{"method": "r²SCAN+D3, with HSE06's ε∞", "program": "dft", "structure_from": "r²SCAN+D3", "calculation": "the dielectric response", "magnetic_order_of_its_ground_state": "antiferromagnetic", "caution": "Some of these results are doubtful; see the notes after them.", "values": {"static permittivity": 17.5}, "details": {"static permittivity": "a mean over directions, with 16.4 along a, 12.8 across it in the plane of a and b, and 23.2 normal to that of the calculated P2/c cell"}, "vCPU_hours": 51, "longest_run": "HSE06 DFPT permittivity and Born charges with their ground state (24 atoms, 36 k-points, spin-polarised): 40 min on 32 vCPUs (AMD EPYC)", "time_is_shared_with": ["HSE06"]}, {"method": "r²SCAN+D4, with HSE06's ε∞", "program": "dft", "structure_from": "r²SCAN+D4", "calculation": "the dielectric response", "magnetic_order_of_its_ground_state": "antiferromagnetic", "values": {"static permittivity": 17.5}, "details": {"static permittivity": "a mean over directions, with 16.5 along a, 12.8 across it in the plane of a and b, and 23.2 normal to that of the calculated P2/c cell"}, "vCPU_hours": 51, "longest_run": "HSE06 DFPT permittivity and Born charges with their ground state (24 atoms, 36 k-points, spin-polarised): 51 min on 32 vCPUs (Intel Xeon)", "time_is_shared_with": ["HSE06"]}, {"method": "r²SCAN+rVV10, with HSE06's ε∞", "program": "dft", "structure_from": "r²SCAN+rVV10", "calculation": "the dielectric response", "magnetic_order_of_its_ground_state": "antiferromagnetic", "values": {"static permittivity": 17.5}, "details": {"static permittivity": "a mean over directions, with 16.5 along a, 12.8 across it in the plane of a and b, and 23.3 normal to that of the calculated P2/c cell"}, "vCPU_hours": 48, "longest_run": "r²SCAN+rVV10 finite-difference Γ-point phonons with their ground state (24 atoms, 96 k-points, spin-polarised): 47 min on 16 vCPUs (Intel Xeon)", "time_is_shared_with": ["HSE06"]}, {"method": "r²SCAN, with HSE06's ε∞", "program": "dft", "structure_from": "r²SCAN", "calculation": "the dielectric response", "magnetic_order_of_its_ground_state": "antiferromagnetic", "values": {"static permittivity": 17.5}, "details": {"static permittivity": "a mean over directions, with 16.5 along a, 12.8 across it in the plane of a and b, and 23.1 normal to that of the calculated P2/c cell"}, "vCPU_hours": 51, "longest_run": "HSE06 DFPT permittivity and Born charges with their ground state (24 atoms, 36 k-points, spin-polarised): 42 min on 32 vCPUs (AMD EPYC)", "time_is_shared_with": ["HSE06"]}], "functionals with a Hubbard U": [{"method": "PBE+U", "program": "dft", "structure_from": "PBE+U", "calculation": "the dielectric response", "magnetic_order_of_its_ground_state": "antiferromagnetic", "qualified_as": {"refractive index": "of the electrons alone, at long wavelengths", "birefringence": "of the electrons alone, at long wavelengths; in size"}, "values": {"static permittivity": 19.1, "electronic permittivity": 5.7, "refractive index": 2.39, "birefringence": 0.252}, "details": {"static permittivity": "a mean over directions, with 19.3 along a, 14.4 across it in the plane of a and b, and 23.5 normal to that of the calculated P2/c cell", "electronic permittivity": "a mean over directions, with 5.65 along a, 5.13 across it in the plane of a and b, and 6.33 normal to that of the calculated P2/c cell", "refractive index": "a mean over directions, with 2.38 along a, 2.27 across it in the plane of a and b, and 2.52 normal to that of the calculated P2/c cell"}, "vCPU_hours": 1.8, "longest_run": "PBE+U DFPT Γ-point phonons, permittivity and Born charges with their ground state (12 atoms, 96 k-points, 384-point k-mesh for the field's response in a reduced basis, 800-point k-mesh for the sum of the electric susceptibility, spin-polarised): 6.6 min on 16 vCPUs (AMD EPYC)"}, {"method": "r²SCAN+U, with HSE06's ε∞", "program": "dft", "structure_from": "r²SCAN+U", "calculation": "the dielectric response", "magnetic_order_of_its_ground_state": "antiferromagnetic", "values": {"static permittivity": 16.8}, "details": {"static permittivity": "a mean over directions, with 16.1 along a, 12.6 across it in the plane of a and b, and 21.6 normal to that of the calculated P2/c cell"}, "vCPU_hours": 15, "H100_GPU_hours": 0.094, "longest_run": "HSE06 DFPT permittivity and Born charges with their ground state (24 atoms, 18 k-points, spin-polarised): 17 min on 32 vCPUs (AMD EPYC)", "time_is_shared_with": ["HSE06"]}], "hybrid functionals": [{"method": "B3LYP", "program": "dft", "structure_from": "B3LYP", "calculation": "the dielectric response", "magnetic_order_of_its_ground_state": "antiferromagnetic", "qualified_as": {"refractive index": "of the electrons alone, at long wavelengths", "birefringence": "of the electrons alone, at long wavelengths; in size"}, "values": {"static permittivity": 18.0, "electronic permittivity": 5.36, "refractive index": 2.31, "birefringence": 0.253}, "details": {"static permittivity": "a mean over directions, with 17.8 along a, 13.5 across it in the plane of a and b, and 22.7 normal to that of the calculated P2/c cell", "electronic permittivity": "a mean over directions, with 5.51 along a, 4.71 across it in the plane of a and b, and 5.86 normal to that of the calculated P2/c cell", "refractive index": "a mean over directions, with 2.35 along a, 2.17 across it in the plane of a and b, and 2.42 normal to that of the calculated P2/c cell"}, "vCPU_hours": 31, "longest_run": "B3LYP DFPT Γ-point phonons with their ground state (24 atoms, 18 k-points, spin-polarised): 35 min on 32 vCPUs (AMD EPYC)"}, {"method": "HSE06", "program": "dft", "structure_from": "r²SCAN+U", "calculation": "the dielectric response", "magnetic_order_of_its_ground_state": "antiferromagnetic", "qualified_as": {"electronic permittivity": "on the structure from r²SCAN+U", "refractive index": "on the structure from r²SCAN+U, of the electrons alone, at long wavelengths", "birefringence": "on the structure from r²SCAN+U, of the electrons alone, at long wavelengths; in size"}, "values": {"electronic permittivity": 5.53, "refractive index": 2.35, "birefringence": 0.223}, "details": {"electronic permittivity": "a mean over directions, with 5.66 along a, 4.95 across it in the plane of a and b, and 5.96 normal to that of the calculated P2/c cell", "refractive index": "a mean over directions, with 2.38 along a, 2.23 across it in the plane of a and b, and 2.44 normal to that of the calculated P2/c cell"}, "vCPU_hours": 9.4, "longest_run": "HSE06 DFPT permittivity and Born charges with their ground state (24 atoms, 18 k-points, spin-polarised): 17 min on 32 vCPUs (AMD EPYC)", "time_is_shared_with": ["r²SCAN+U, with HSE06's ε∞"]}, {"method": "HSE06", "program": "dft", "structure_from": "HSE06", "calculation": "the dielectric response", "magnetic_order_of_its_ground_state": "antiferromagnetic", "qualified_as": {"refractive index": "of the electrons alone, at long wavelengths", "birefringence": "of the electrons alone, at long wavelengths; in size"}, "values": {"static permittivity": 17.3, "electronic permittivity": 5.18, "refractive index": 2.27, "birefringence": 0.218}, "details": {"static permittivity": "a mean over directions, with 17.6 along a, 13 across it in the plane of a and b, and 21.1 normal to that of the calculated P2/c cell", "electronic permittivity": "a mean over directions, with 5.28 along a, 4.64 across it in the plane of a and b, and 5.61 normal to that of the calculated P2/c cell", "refractive index": "a mean over directions, with 2.3 along a, 2.15 across it in the plane of a and b, and 2.37 normal to that of the calculated P2/c cell"}, "vCPU_hours": 31, "longest_run": "HSE06 DFPT Γ-point phonons with their ground state (24 atoms, 18 k-points, spin-polarised): 42 min on 32 vCPUs (AMD EPYC)"}, {"method": "HSE06", "program": "dft", "structure_from": "r²SCAN", "calculation": "the dielectric response", "magnetic_order_of_its_ground_state": "antiferromagnetic", "qualified_as": {"electronic permittivity": "on the structure from r²SCAN", "refractive index": "on the structure from r²SCAN, of the electrons alone, at long wavelengths", "birefringence": "on the structure from r²SCAN, of the electrons alone, at long wavelengths; in size"}, "values": {"electronic permittivity": 6.14, "refractive index": 2.48, "birefringence": 0.274}, "details": {"electronic permittivity": "a mean over directions, with 6.45 along a, 5.39 across it in the plane of a and b, and 6.6 normal to that of the calculated P2/c cell", "refractive index": "a mean over directions, with 2.54 along a, 2.32 across it in the plane of a and b, and 2.57 normal to that of the calculated P2/c cell"}, "vCPU_hours": 23, "longest_run": "HSE06 DFPT permittivity and Born charges with their ground state (24 atoms, 36 k-points, spin-polarised): 42 min on 32 vCPUs (AMD EPYC)", "time_is_shared_with": ["r²SCAN, with HSE06's ε∞"]}, {"method": "HSE06", "program": "dft", "structure_from": "r²SCAN+rVV10", "calculation": "the dielectric response", "magnetic_order_of_its_ground_state": "antiferromagnetic", "qualified_as": {"electronic permittivity": "on the structure from r²SCAN+rVV10", "refractive index": "on the structure from r²SCAN+rVV10, of the electrons alone, at long wavelengths", "birefringence": "on the structure from r²SCAN+rVV10, of the electrons alone, at long wavelengths; in size"}, "values": {"electronic permittivity": 6.44, "refractive index": 2.54, "birefringence": 0.291}, "details": {"electronic permittivity": "a mean over directions, with 6.83 along a, 5.63 across it in the plane of a and b, and 6.86 normal to that of the calculated P2/c cell", "refractive index": "a mean over directions, with 2.61 along a, 2.37 across it in the plane of a and b, and 2.62 normal to that of the calculated P2/c cell"}, "vCPU_hours": 15, "longest_run": "HSE06 DFPT permittivity and Born charges with their ground state (24 atoms, 36 k-points, spin-polarised): 28 min on 32 vCPUs (AMD EPYC)", "time_is_shared_with": ["r²SCAN+rVV10, with HSE06's ε∞"]}, {"method": "HSE06", "program": "dft", "structure_from": "r²SCAN+D3", "calculation": "the dielectric response", "magnetic_order_of_its_ground_state": "antiferromagnetic", "qualified_as": {"electronic permittivity": "on the structure from r²SCAN+D3", "refractive index": "on the structure from r²SCAN+D3, of the electrons alone, at long wavelengths", "birefringence": "on the structure from r²SCAN+D3, of the electrons alone, at long wavelengths; in size"}, "values": {"electronic permittivity": 6.35, "refractive index": 2.52, "birefringence": 0.286}, "details": {"electronic permittivity": "a mean over directions, with 6.72 along a, 5.56 across it in the plane of a and b, and 6.78 normal to that of the calculated P2/c cell", "refractive index": "a mean over directions, with 2.59 along a, 2.36 across it in the plane of a and b, and 2.6 normal to that of the calculated P2/c cell"}, "vCPU_hours": 22, "longest_run": "HSE06 DFPT permittivity and Born charges with their ground state (24 atoms, 36 k-points, spin-polarised): 40 min on 32 vCPUs (AMD EPYC)", "time_is_shared_with": ["r²SCAN+D3, with HSE06's ε∞"]}, {"method": "HSE06", "program": "dft", "structure_from": "r²SCAN+D4", "calculation": "the dielectric response", "magnetic_order_of_its_ground_state": "antiferromagnetic", "qualified_as": {"electronic permittivity": "on the structure from r²SCAN+D4", "refractive index": "on the structure from r²SCAN+D4, of the electrons alone, at long wavelengths", "birefringence": "on the structure from r²SCAN+D4, of the electrons alone, at long wavelengths; in size"}, "values": {"electronic permittivity": 6.3, "refractive index": 2.51, "birefringence": 0.285}, "details": {"electronic permittivity": "a mean over directions, with 6.65 along a, 5.51 across it in the plane of a and b, and 6.74 normal to that of the calculated P2/c cell", "refractive index": "a mean over directions, with 2.58 along a, 2.35 across it in the plane of a and b, and 2.6 normal to that of the calculated P2/c cell"}, "vCPU_hours": 28, "longest_run": "HSE06 DFPT permittivity and Born charges with their ground state (24 atoms, 36 k-points, spin-polarised): 51 min on 32 vCPUs (Intel Xeon)", "time_is_shared_with": ["r²SCAN+D4, with HSE06's ε∞"]}, {"method": "HSE06+D3", "program": "dft", "structure_from": "HSE06+D3", "calculation": "the dielectric response", "magnetic_order_of_its_ground_state": "antiferromagnetic", "qualified_as": {"refractive index": "of the electrons alone, at long wavelengths", "birefringence": "of the electrons alone, at long wavelengths; in size"}, "caution": "Some of these results are doubtful; see the notes after them.", "values": {"static permittivity": 16.5, "electronic permittivity": 5.45, "refractive index": 2.33, "birefringence": 0.216}, "details": {"static permittivity": "a mean over directions, with 16.7 along a, 12.4 across it in the plane of a and b, and 20.5 normal to that of the calculated P2/c cell", "electronic permittivity": "a mean over directions, with 5.61 along a, 4.89 across it in the plane of a and b, and 5.85 normal to that of the calculated P2/c cell", "refractive index": "a mean over directions, with 2.37 along a, 2.21 across it in the plane of a and b, and 2.42 normal to that of the calculated P2/c cell"}, "vCPU_hours": 61, "longest_run": "HSE06+D3 DFPT Γ-point phonons with their ground state (24 atoms, 18 k-points, spin-polarised): 1.8 h on 32 vCPUs (Intel Xeon)"}, {"method": "HSEsol", "program": "dft", "structure_from": "HSEsol", "calculation": "the dielectric response", "magnetic_order_of_its_ground_state": "antiferromagnetic", "qualified_as": {"refractive index": "of the electrons alone, at long wavelengths", "birefringence": "of the electrons alone, at long wavelengths; in size"}, "values": {"static permittivity": 16.8, "electronic permittivity": 5.59, "refractive index": 2.36, "birefringence": 0.231}, "details": {"static permittivity": "a mean over directions, with 17 along a, 12.7 across it in the plane of a and b, and 20.7 normal to that of the calculated P2/c cell", "electronic permittivity": "a mean over directions, with 5.79 along a, 4.98 across it in the plane of a and b, and 6.01 normal to that of the calculated P2/c cell", "refractive index": "a mean over directions, with 2.41 along a, 2.23 across it in the plane of a and b, and 2.45 normal to that of the calculated P2/c cell"}, "vCPU_hours": 59, "longest_run": "HSEsol DFPT permittivity and Born charges with their ground state (24 atoms, 72 k-points, spin-polarised): 59 min on 32 vCPUs (AMD EPYC)"}, {"method": "PBE0", "program": "dft", "structure_from": "PBE0", "calculation": "the dielectric response", "magnetic_order_of_its_ground_state": "antiferromagnetic", "qualified_as": {"refractive index": "of the electrons alone, at long wavelengths", "birefringence": "of the electrons alone, at long wavelengths; in size"}, "values": {"static permittivity": 17.2, "electronic permittivity": 5.1, "refractive index": 2.26, "birefringence": 0.215}, "details": {"static permittivity": "a mean over directions, with 17.6 along a, 12.9 across it in the plane of a and b, and 21 normal to that of the calculated P2/c cell", "electronic permittivity": "a mean over directions, with 5.2 along a, 4.58 across it in the plane of a and b, and 5.53 normal to that of the calculated P2/c cell", "refractive index": "a mean over directions, with 2.28 along a, 2.14 across it in the plane of a and b, and 2.35 normal to that of the calculated P2/c cell"}, "vCPU_hours": 27, "longest_run": "PBE0 DFPT Γ-point phonons with their ground state (24 atoms, 18 k-points, spin-polarised): 39 min on 32 vCPUs (AMD EPYC)"}]}, "without_a_value": [{"methods": ["the dielectric response, on r²SCANh"], "why": "It ran, and gave no value of this that we count. Its report says: A magnet's response isn't set up here in r²SCANh."}, {"methods": ["the dielectric response, on r²SCAN0"], "why": "It ran, and gave no value of this that we count. Its report says: A magnet's response isn't set up here in r²SCAN0."}, {"methods": ["the dielectric response, on LDA"], "why": "Our set-up doesn't run it: A permittivity needs an insulator, and this crystal has no gap, or almost none. That goes by its ground state in LDA, and not by the real crystal."}], "notes_on_the_results": {"notes_on_several_methods": [{"methods": ["PBE+D3", "revPBE+D3", "r²SCAN+D3, with HSE06's ε∞", "HSE06, on the structure from r²SCAN+D3", "HSE06+D3"], "note": "D3's coefficients change steeply with this crystal's size, which may have given it a false cell, energy, modulus or magnetic order."}]}}